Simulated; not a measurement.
{"formula": "Na2TlMnO4", "space_group": "P2/m", "property": "relaxed structure and formation energy", "method": {"name": "r²SCAN+U (U = 1.7 eV on Mn)", "program": "our DFT code", "known_error": "On oxides and halides with a U in our tests, it missed measured formation enthalpies by 0.03 eV per atom and volumes by 1% on average. Its competing phases and elements may have used any of our builds. Put on one zero, their energies agreed within 0.13 meV per atom in nine of ten, but about one magnetic run in fifty ended in another state."}, "notes": ["A learned potential took the relaxation's first steps, and DFT finished it. No distortion of lower symmetry was looked for, except any that an order of spins or orbitals brings, so the crystal may be unstable against one.", "The values with spin–orbit coupling rest on a further run, with no atom moved and the spins started along c. All the others leave it out. In our tests on six compounds, our DFT code and VASP differed by 0.01 eV per atom on average in the coupling's effect on the formation energy.", "The hull is built from a list of measured and predicted phases of these elements, in the same method. Most of those were relaxed by a learned potential and then loosely by DFT, which in a few left the potential's cell as it was.", "The energies of the metals with a U, and of O₂, F₂ and Cl₂, each have a shift that is fitted to measured formation enthalpies.", "A label such as Na1 counts that element's sites, in the structure's order.", "The formation energy is relative to bcc Na, hcp Tl, Mn's fitted energy and O₂'s fitted energy.", "Our list of phases has no other structure of this formula, so none was compared.", "Its gap is called direct or indirect in the zone of the magnetic cell, which is twice as large as the crystal's primitive cell and folds its bands.", "In our tests on oxides, the gap in r²SCAN with a U missed measured ones by 0.5 eV on average, and was about as often too wide as too narrow.", "r²SCAN+U can choose the wrong magnetic order, or give one to a crystal that really has none."], "caution": "Some of these results are doubtful; see the notes after them.", "values": {"formation_energy_eV_per_atom": -1.589, "energy_above_hull_meV_per_atom": 79, "band_gap_eV": 0.74, "gap_is_direct": true, "least_direct_gap_eV": 0.74, "density_g_per_cm3": 6.32, "volume_Å3_per_atom": 12.13, "magnetic_order": "antiferromagnetic", "kind_of_order_is_decided_in_this_method": true, "net_moment_μB_per_formula_unit": 0.0, "formation_energy_with_spin_orbit_eV_per_atom": -1.578, "band_gap_with_spin_orbit_eV": 0.74, "dimensions_of_bonding": 3, "is_polar": false, "nearest_neighbours_Å": {"Mn–O": 1.92, "Tl–O": 2.18, "Na–O": 2.32}, "neighbours": {"Na1": "6 O (4 at 2.47 and 2 at 2.56 Å) [NaO₆ octahedron, angles 83 to 97°]", "Na2": "6 O (2 at 2.32 and 4 at 2.37 Å) [NaO₆ octahedron, angles 78 to 102°]", "Tl": "6 O (2 at 2.18 and 4 at 2.33 Å) [TlO₆ octahedron, angles 80 to 100°]", "Mn": "6 O (2 at 1.92 and 4 at 2.20 Å, the nearest two 180° apart) [MnO₆ octahedron, uneven bonds, angles 83 to 97°]", "O1": "1 Mn at 1.92 Å, 2 Tl at 2.33 Å and 3 Na (2 at 2.37 and 1 at 2.56 Å)", "O2": "1 Tl at 2.18 Å, 2 Mn at 2.20 Å and 3 Na (1 at 2.32 and 2 at 2.47 Å)"}, "shortest_distances_of_other_pairs_Å": {"Na–Na": 3.2, "Tl–Mn": 3.2, "Na–Tl": 3.26, "Na–Mn": 3.26, "Tl–Tl": 3.29, "Mn–Mn": 3.29}, "lowest_mixture_of_other_formulas": [{"formula": "NaMnO2", "space_group": "Pmmn", "share_of_atoms": 0.5, "formation_energy_eV_per_atom": -2.05, "structure_is_from": "the Materials Project"}, {"formula": "NaTlO2", "space_group": "R-3m", "share_of_atoms": 0.5, "formation_energy_eV_per_atom": -1.286, "structure_is_from": "the Materials Project"}], "energy_above_that_mixture_meV_per_atom": 79}, "structure": {"cell": {"a": 5.487, "b": 3.286, "c": 5.639, "beta": 107.3}, "sites": [["Na", "1a", 0, 0, 0], ["Na", "1e", 0.5, 0.5, 0], ["Tl", "1f", 0, 0.5, 0.5], ["Mn", "1g", 0.5, 0, 0.5], ["O", "2m", 0.2822, 0, 0.7114], ["O", "2n", 0.2721, 0.5, 0.2859]], "relaxed_in": "r²SCAN+U (U = 1.7 eV on Mn)", "before_relaxation": {"source": "a calculated one from the Alexandria database", "space_group": "P2/m", "cell": {"a": 5.568, "b": 3.331, "c": 5.75, "beta": 107.45}, "sites": [["Na", "1a", 0, 0, 0], ["Na", "1e", 0.5, 0.5, 0], ["Tl", "1f", 0, 0.5, 0.5], ["Mn", "1g", 0.5, 0, 0.5], ["O", "2m", 0.2812, 0, 0.7113], ["O", "2n", 0.2718, 0.5, 0.2861]]}}, "notes_on_the_results": {"notes": ["Through its 6 O, Na1 shares edges with 6 Na, 4 Tl and 2 Mn, and corners with 6 Mn. Through its 6 O, Na2 shares edges with 6 Na, 2 Tl and 4 Mn, and corners with 6 Tl. Through its 6 O, Tl shares edges with 6 Na, 2 Tl and 4 Mn, and corners with 6 Na. Through its 6 O, Mn shares edges with 6 Na, 4 Tl and 2 Mn, and corners with 6 Na.", "Occupations of the d shells' natural orbitals, out of 1 for each spin, with U = 1.7 eV on Mn: Mn, majority 1.00 × 2, 0.99 × 2, 0.48 and minority 0.24, 0.14, 0.07 × 2, 0.04.", "The electrons with a U may settle in several states, and this is the lowest that a search found in this cell."]}, "run_times": {"relaxation_and_ground_state": ["The learned potential PET-OMat, first guess at the structure, which DFT may not use (8 atoms): 8 s on 4 vCPUs (Intel Xeon).", "Our DFT code, r²SCAN+U single point, 14 runs (spin-polarised): from 7 s (8 atoms, 96 k-points) to 27 s (8 atoms, 384 k-points) on 4 vCPUs (Intel Xeon), summing to 3.1 min.", "Our DFT code, r²SCAN+U single point, 12 runs (spin-polarised): from 5 s (16 atoms, 105 k-points, light settings) to 15 s (16 atoms, 210 k-points) on 16 vCPUs, summing to 1.7 min.", "Our DFT code, r²SCAN+U search for the lowest filling of the orbitals, 2 runs (spin-polarised, light settings): 6 s (16 atoms, 18 k-points) and 8 s (8 atoms, 45 k-points) on 4 vCPUs (Intel Xeon).", "Our DFT code, r²SCAN+U relaxation (8 atoms, 180 k-points, spin-polarised, 6 steps): 10 s on 16 vCPUs (Intel Xeon).", "Our DFT code, r²SCAN+U single point with band energies, 3 runs (16 atoms, spin-polarised): from 7 s (70 k-points, bands at 12 k-points) to 29 s (210 k-points, bands at 193 k-points) on 16 vCPUs (Intel Xeon), summing to 49 s.", "Our DFT code, r²SCAN+U+SOC single point with band energies (16 atoms, 70 k-points, bands at 12 k-points): 20 s on 16 vCPUs (Intel Xeon).", "Together these used 62 vCPU-minutes."]}}